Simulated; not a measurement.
{"film": "amorphous Ga–Zn oxide (Ga:Zn = 2:1)", "defect": "an oxygen vacancy", "series": "Oxygen vacancies in amorphous Ga–Zn oxide (Ga:Zn = 2:1), from site to site", "method": "Plane-wave PAW DFT in our DFT code, at the one k-point (¼, ¼, ¼) and at the film's own fixed lattice. r²SCAN found the structures, with the middle of a smooth cutoff at 330 eV in the searches and then at 540 eV. HSE06, DD-PBE0 and HISS are single points at those structures, at 510 eV. DD-PBE0 has 1/ε∞ = 0.313 of exact exchange, by the film's calculated ε∞, and HISS is a double range-separated hybrid. An even number of electrons was relaxed without spin, and then tested for a lower magnetic state in r²SCAN, but in the hybrids only at saddles with a narrow gap. \"HSE06, relaxed\" is no single point, but has each structure converged again in HSE06. At each charge DFT relaxed starting structures about the site, and for a full shell that stayed there a learned potential proposed more. The lowest form at the site was taken, which needn't be the lowest in the cell. Where hops were searched, it then settled, step by step, into any lower minimum that it reaches with its electrons kept, either over less than 0.2 eV or, if that minimum is no hop away, by a way no higher than its lowest hop. Values are for the settled form unless they say otherwise. A vacancy lies at that O site of the perfect film which is left over when all O are matched to those by the least movement, so it can move while trapped electrons stay on some of the same metals. An ionised one often settles at another site, and its main level then includes that move. Annealing, which wasn't done, would let an ionised one find lower sites and the glass close up further about it, and so raise its levels. A formation energy has the Fermi level at the conduction edge, counts O from ½O₂ and H from ½H₂ at rest, and has Kumagai and Oba's correction for a charge's images. A level (q/q′) is the Fermi level at which those charges tie. Levels are counted from the same method's conduction edge in the perfect cell, with its atoms at rest, so a negative one is in the gap and a positive one in the band. That edge is at Γ, from a 2×2×2 mesh. Electrons that spread over more than a quarter of the atoms are the band's, and give no value. Atoms' shares and charges, lengths and harmonic wavenumbers are r²SCAN's. A free energy adds the ideal gas and three modes for each atom that comes or goes, and no other change in the film's vibrations or edges. To see whether the glass itself had relaxed, each full shell's form was undone, with any missing O put back in the best of up to 25 holes. A form one hop away wasn't, and may include such a gain. It's the end of one of the lowest few hops, and others may end lower. In, Ga and Zn count as bonded to O within 2.65, 2.35 and 2.5 Å, and to H within 2.45, 2.2 and 2.25. A bond to O is broken or made if it passes that by 0.15 Å on both sides. Coordinates are in Å from the O, the vacant site, the H or the middle of two H.", "film's_making": "The film is modelled by 8 cubic, periodic and stoichiometric cells of 168 atoms, with no surface and no hydrogen of their own. A learned potential cooled each from a melt, at 10 K/ps from 1,900 to 700 K, at no pressure. r²SCAN relaxed the cells to zero pressure, though a cube keeps a shear stress of about 1 GPa, and aged them: it put a vacancy (neutral, and +2) or a proton at each O, or a hydride beside each metal atom, relaxed, undid that and relaxed again, and kept any form that was over 0.04 eV lower with no O–O or metal–metal bond. A wider search can still find lower ones. A sputtered or ALD film isn't made so, and its structure may differ.", "known_errors": "At 34 sites r²SCAN's search was repeated with twice the effort and another seed. Of their 60 forms, 49 kept their energy within 0.05 eV. Seven came out lower, by up to 0.4 eV (about 30% of r²SCAN's gap), and four higher, by up to 0.75. Forms in five compositions were relaxed again in cells eight times as large, in r²SCAN at the lower cutoff and with no new search. Some bare vacancies then gave their electrons to the band, and fell by 0.4 to 1.5 eV (30% of r²SCAN's gap or more), so the small cell can hold forms that a film wouldn't. They were all three neutral ones whose filled level lay within 0.3 eV of the conduction edge, three of 13 from there to 0.7, and seven of nine at +1 within 0.6, but none of 13 deeper forms. With electrons kept at the defect, 39 levels moved by 0.05 eV (root mean square; 4% of that gap), and 81 formation energies by 0.06, but 20 others, in which more than five atoms move over 0.5 Å, by 0.18 (15%). At the same structures, 16 r²SCAN levels differed in VASP by 0.04 eV, and 40 formation energies by 0.07 (root mean squares; 3 and 5% of the gap). From each method's conduction edge, 29 levels lay on average 0.57 eV higher in r²SCAN than in the RPA with G₀W₀'s edge, and 0.40 higher in HSE06 (19 and 14% of G₀W₀'s gap). DD-PBE0's and HISS's differed from the RPA's by 2 and 5% of it (root mean squares), though their gaps are 17% wider. Where the ionised vacancy barely stays at its site, how far it settles depends on the search. ", "lab_check": "We found no measured thermodynamic level or formation energy of this defect in an amorphous film, so those and their trends with composition are unchecked. In crystalline ZnO, each method makes the vacancy deep, with no stable +1 charge, as is observed. Its filled level's depth there was 32% (1.0 eV) less than its absorption peak's energy in HSE06, which misses our bar of 0.8 eV, and 9 to 11% less in DD-PBE0 and HISS. With no bar set, 53 neutral vacancies' filled levels in amorphous InGaZnO₄ were compared with the mean optical depths of states in two sorts of transistor, which were put down to vacancies only by comparison with DFT. On average HSE06's were 17 and 31% too shallow, DD-PBE0's 36 and 13% too deep, and HISS's within 15%. HSE06's gap of amorphous InGaZnO₄ is 21% under measured ones, and DD-PBE0's and HISS's are 8 to 9% over.", "cell": {"atoms": "Ga48 Zn24 O96", "side_Å": 12.77, "film's_density_g/cm³": 5.08}, "site": "cell 2, site 126 (Ga2Zn2), an O that was chosen at random, apart from its cell's others", "that_O_in_the_perfect_film": {"its_metals_(and_how_many_O_each_has)": "Ga at 1.83 Å (4 O), Ga at 1.90 Å (4 O), Zn at 2.02 Å (4 O), Zn at 2.49 Å (5 O)", "Bader_charge_e": -1.32, "electron's_potential_energy_over_the_mean_at_O_eV": -0.07, "atoms_within_3.5_Å_xyz": "O 0.00 0.00 0.00; Ga -0.68 -1.63 -0.48; Ga -0.81 1.63 0.53; Zn 1.51 -0.39 1.28; Zn 1.69 0.36 -1.79; O 0.39 1.94 1.95; O 2.75 -0.44 -0.32; O -2.03 -1.92 0.80; O 0.63 -2.84 0.01; O -0.52 2.75 -0.85; O -2.54 1.10 1.02; O 0.21 0.59 -2.97; O 0.64 -1.59 2.63; O -1.48 -2.10 -2.04; Ga -2.87 -0.56 1.72"}, "cell's_gap_eV": {"r²SCAN": 1.55, "HSE06": 2.74, "DD-PBE0": 4.08, "HISS": 3.7, "HSE06, relaxed": 2.79}, "calculated_static_permittivity_in_the_correction": 10.4, "charges": [{"charge": "+2", "starting_structures": "27, of which 2 went to another place or bonding", "film's_change": {"furthest_move": "Zn by 1.56 Å", "move_over_0.5_Å": "3 Zn, 4 O and 3 Ga", "bonds_broken": "2 Ga–O and 3 Zn–O", "bonds_made": "4 Ga–O and 2 Zn–O"}, "atoms_within_3.5_Å_xyz": "O -0.14 0.01 -1.74; Ga -0.64 -1.54 -0.76; Zn 1.48 -0.11 1.71; O 2.38 -0.31 0.07; Zn 1.95 0.24 -1.66; Ga -1.01 2.22 1.00; O -1.92 -1.70 0.63; O 0.63 -2.69 -0.10; O 0.46 1.86 2.08; O -0.57 2.75 -0.68; O 0.47 -1.47 2.58; Zn -0.04 1.88 -2.37; O -2.56 1.19 1.10; Ga -2.88 -0.51 1.68", "formation_energy_eV": {"r²SCAN": 4.33, "HSE06": 4.76, "DD-PBE0": 5.98, "HISS": 5.86, "HSE06, relaxed": 4.8}, "of_which_the_images'_correction_in_r²SCAN_eV": 0.61, "a_lower_form_one_hop_away": {"hop": "the vacancy moves", "barrier_in_r²SCAN_eV": 1.14, "formation_energy_eV": {"r²SCAN": 3.68, "HSE06": 4.0, "DD-PBE0": 5.11, "HISS": 4.88, "HSE06, relaxed": 4.04}}}, {"charge": "+1", "starting_structures": "3, of which 1 gave electrons to the conduction band", "trapped_electrons": {"of_the_highest_filled_level": "Ga with 3 O has 39% (and gains 0.59 e)"}, "film's_change": {"furthest_move": "O by 0.65 Å", "move_over_0.5_Å": "1 O and 1 Ga", "bonds_broken": "1 Ga–O", "bonds_made": "1 Zn–O"}, "trapped_electrons'_Kohn–Sham_level_eV": {"r²SCAN": -1.18, "HSE06": -1.83, "DD-PBE0": -3.01, "HISS": -2.45, "HSE06, relaxed": -1.81}, "formation_energy_eV": {"r²SCAN": 4.73, "HSE06": 4.9, "DD-PBE0": 5.56, "HISS": 5.62, "HSE06, relaxed": 4.92}, "of_which_the_images'_correction_in_r²SCAN_eV": 0.13}, {"charge": "0", "starting_structures": "34", "trapped_electrons": {"in_a_bond_whose_level_is_mixed_with_r²SCAN's_highest_valence_state,_or_lies_under_it": "Ga with 3 O (and gains 0.65 e), Ga with 3 O (and gains 0.60 e)", "closest_of_those_metals": "Ga–Ga at 2.59 Å, against 3.42 in the perfect film"}, "film's_change": {"furthest_move": "O by 0.59 Å", "move_over_0.5_Å": "1 O and 2 Ga", "bonds_broken": "1 Ga–O", "bonds_made": "1 Zn–O"}, "atoms_within_3.5_Å_xyz": "Ga -0.76 1.15 0.24; Ga -0.69 -1.35 -0.43; Zn 1.39 -0.25 1.57; O 2.32 -0.12 -0.10; O 0.39 1.68 1.79; Zn 1.80 0.35 -1.85; O -0.51 2.57 -0.86; O 0.56 -2.70 0.01; O -2.04 -1.89 0.83; O -2.51 1.08 1.04; O 0.32 0.53 -3.05; O 0.55 -1.57 2.70; O -1.46 -2.06 -1.99; Ga -2.91 -0.56 1.76", "trapped_electrons'_Kohn–Sham_level_eV": {"HSE06": -2.56, "DD-PBE0": -3.76, "HISS": -3.23, "HSE06, relaxed": -2.56}, "formation_energy_eV": {"r²SCAN": 3.94, "HSE06": 3.79, "DD-PBE0": 3.94, "HISS": 4.22, "HSE06, relaxed": 3.79}}], "level_(+2/0)_from_the_conduction_edge_eV": {"r²SCAN": -0.2, "HSE06": -0.48, "DD-PBE0": -1.02, "HISS": -0.82, "HSE06, relaxed": -0.51}, "that_level_with_the_lower_forms_one_hop_away_eV": {"r²SCAN": 0.13, "HSE06": -0.11, "DD-PBE0": -0.58, "HISS": -0.33, "HSE06, relaxed": -0.13}, "stable_charge_at_the_conduction_edge,_before_any_hop": {"r²SCAN": "0", "HSE06": "0", "DD-PBE0": "0", "HISS": "0", "HSE06, relaxed": "0"}, "those_methods_agree_on_it": true, "levels_with_every_charge_at_the_chosen_site_eV": {"(+2/+1)": {"r²SCAN": 0.4, "HSE06": 0.14, "DD-PBE0": -0.42, "HISS": -0.24, "HSE06, relaxed": 0.12}, "(+1/0)": {"r²SCAN": -0.79, "HSE06": -1.11, "DD-PBE0": -1.62, "HISS": -1.4, "HSE06, relaxed": -1.13}}, "correlation_energy_U_there,_the_second_electron's_level_less_the_first's_eV": {"r²SCAN": -1.19, "HSE06": -1.24, "DD-PBE0": -1.2, "HISS": -1.17, "HSE06, relaxed": -1.25}, "notes": ["At charge +2, the film doesn't go back once the defect is undone, but in r²SCAN stays 0.21 eV over where it began.", "In r²SCAN, the other charge is the stable one after that hop."], "note_on_the_runs": "A run of rough relaxations has up to four, with the time of all and the steps of the longest.", "run_times": ["rough r²SCAN relaxations of a search, in our DFT code, 29 runs (167 to 168 atoms): 57 to 2,293 s each on 4 vCPUs (AMD EPYC, Intel Xeon).", "relaxations with a learned potential, and not DFT, 2 runs (167 atoms): 7 to 9 s each on one shared H100.", "r²SCAN relaxation and single point, in our DFT code, 5 runs (167 to 168 atoms): 152 to 714 s each on 8 vCPUs (AMD EPYC, Intel Xeon).", "single points in HSE06, DD-PBE0, HISS, with the search for lower states, in our DFT code, 3 runs (167 atoms): 39 to 94 s each on one H100.", "HSE06 relaxation and single point, in our DFT code, 3 runs (167 atoms): 23 to 65 s each on one H100.", "the molecule O₂ in each method, in our DFT code (2 atoms): 43 s on one H200.", "r²SCAN force constants by finite differences, in our DFT code (168 atoms): 188 s on 8 vCPUs (AMD EPYC).", "single points in HSE06, DD-PBE0, HISS, with the search for lower states, in our DFT code (168 atoms): 1,977 s on 16 vCPUs (Intel Xeon).", "HSE06 relaxation and single point, in our DFT code (168 atoms): 327 s on 16 vCPUs (AMD EPYC).", "single points in r²SCAN, HSE06, DD-PBE0, HISS, with the search for lower states, in our DFT code (168 atoms): 2,506 s on 32 vCPUs (AMD EPYC).", "single points in HSE06, with the search for lower states, in our DFT code (168 atoms): 42 s on one H100."]}